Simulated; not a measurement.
{"formula": "BiSbO3", "space_group": "Pnnm", "property": "Mössbauer parameters", "of": {"nucleus": "121Sb"}, "method": {"name": "r²SCAN+rVV10", "program": "dft", "known_error": "In our tests its isomer shifts missed 16 measured ones by 0.5 mm/s on average, and its quadrupole couplings missed 83 measured ones of various elements, three of them Sb's, by 10% in the median."}, "notes": ["The parameters are for atoms at rest. Velocities are for the γ ray of 37.13 keV. The coupling is eQVzz, for the ground level's tabulated quadrupole moment Q of −543 mb (Stone, IAEA, INDC(NDS)-0833, 2021).", "The isomer shift is against InSb, from the density at the nucleus by a straight line that is fitted to the measured shifts of 16 sites. In our tests that line put InSb itself at +0.47 mm/s, and not at zero. How well it ranks similar crystals hasn't been tested.", "Spin–orbit coupling is left out, which can move the gradients at and beside Bi and Sb. In our tests it moved some heavy elements' by next to nothing, and Bi's in Bi₂Se₃ by over half.", "The remaining notes are on the crystal's structure and ground state.", "Without spin–orbit coupling, a wide gap in r²SCAN+rVV10 of an oxide of Bi is typically within about 10% of the measured edge of absorption.", "With spin–orbit coupling a gap in r²SCAN+rVV10 is usually too narrow, so it needn't be nearer the real one than the gap without."], "caution": "The crystal's structure or ground state is in some doubt; see the notes after the results.", "values": {"sites": {"Sb": {"isomer_shift_mm_per_s": -2.47, "quadrupole_coupling_mm_per_s": 17.34, "Vzz_1e21_V_per_m2": -39.5, "asymmetry": 0.39, "Vzz_axis": "at 43° to its shortest bond (to O)"}}}, "structure": {"cell": {"a": 5.78, "b": 14.2, "c": 4.263}, "sites": [["Bi", "4g", 0.237, 0.0923, 0], ["Sb", "4g", 0.1883, 0.3554, 0], ["O", "4g", 0.0896, 0.2257, 0], ["O", "4g", 0.1383, 0.5984, 0], ["O", "4g", 0.4032, 0.8751, 0]], "relaxed_in": "r²SCAN+rVV10", "starting_structure": "a guess, made by putting other elements into another crystal's structure, and relaxing or resizing it with learned potentials"}, "ground_state": {"method": "r²SCAN+rVV10", "program": "dft", "energy_above_hull_meV_per_atom": 89, "magnetic_order": "none"}, "notes_on_the_results": {"notes": ["By Löwdin's projections, Sb's valence shell holds 1.65 s and 1.97 p electrons, of which the p orbital along the axis of Vzz holds 0.89 electrons, and the two across it 0.54 each on average. These counts move charge from anions to cations, so they compare only between sites with like neighbours, and to about 0.03 electron. In our tests such counts followed large changes of a gradient, but not always those of about 10%. In a few test crystals an s electron was worth about −19 mm/s of shift, and a p electron +1.", "The remaining notes are on the crystal's structure and ground state.", "The crystal's relaxation began in space group P2_1/c with 20 atoms in the primitive cell, and ended within 0.03 Å of the higher symmetry of space group Pnnm.", "Learned potentials relaxed some other structures of this formula and put them higher, and DFT didn't calculate them, so one may still be lower."]}, "run_times": {"this_property": ["r²SCAN+rVV10 single point with electric field gradients (20 atoms, 112 k-points): 12 s on 16 vCPUs (AMD EPYC).", "r²SCAN+rVV10 single point (20 atoms, 112 k-points): 17 s on 16 vCPUs (AMD EPYC).", "Together these used 7.7 vCPU-minutes."]}}